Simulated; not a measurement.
{"formula": "Rb3K2AgF6", "space_group": "C2/m", "property": "band gap", "method": {"name": "HSE06, without phonons or spin–orbit coupling, but for the values that name the coupling", "program": "dft"}, "notes": ["Coordinates of k are in the reciprocal axes of the conventional cell."], "structure": {"cell": {"a": 6.611, "b": 11.458, "c": 6.592, "beta": 109.51}, "sites": [["Rb", "2a", 0, 0, 0], ["Rb", "4g", 0, 0.3345, 0], ["K", "4h", 0, 0.167, 0.5], ["Ag", "2d", 0, 0.5, 0.5], ["F", "4i", 0.2541, 0, 0.7271], ["F", "8j", 0.2377, 0.3388, 0.7292]], "relaxed_in": "r²SCAN", "starting_structure": "a calculated one from the Alexandria database"}, "values": {"band_gap_eV": 5.11, "gap_type": "indirect", "valence_top_at": "zone-boundary point k = (0, 1, 0.5)", "conduction_bottom_at": "Γ", "least_direct_gap_eV": 5.16, "least_direct_gap_at": "Γ", "band_gap_with_spin_orbit_eV": 5.05}, "ground_state": {"method": "r²SCAN", "program": "dft", "energy_above_hull_meV_per_atom": 31, "band_gap_eV": 3.64, "magnetic_order": "none"}, "notes_on_the_results": {"notes": ["The gap with spin–orbit coupling is HSE06's, less the 0.06 eV that the coupling takes from the gap in r²SCAN on this structure."], "on_the_method": {"known_error": "In our tests on ten ionic halides to which it gave 4 to 6 eV, HSE06 was 1.1 to 2.6 eV narrower than the measured band gap."}}, "run_times": {"this_property": ["HSE06 single point with band energies (12 atoms, 3×3×3 k-mesh, bands at 6 k-points): 13 s on 16 vCPUs (Intel Xeon).", "r²SCAN+SOC single point with band energies (12 atoms, 36 k-points, with a search for the band edges over many further k-points): 14 s on 16 vCPUs (Intel Xeon).", "Together these used 7.2 vCPU-minutes.", "Of these, the runs added for a study of the band edges with spin–orbit coupling (methods run: r²SCAN+SOC) used 3.7 vCPU-minutes.", "A calculation may also rest on runs that weren't added for it."]}}